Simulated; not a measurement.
{"formula": "BaCr10O15", "space_group": "Cmce", "property": "magnetic ground state among collinear orders", "method": {"name": "r²SCAN+U (U = 1 eV on Cr)", "program": "dft", "known_error": "On oxides and halides with a U in our tests, it told rightly whether a magnet has a net moment or is an antiferromagnet in 158 of 184, missed measured ordered moments by 0.3 μB on average, and gave an order to 10 of 11 that really have none. Its competing phases and elements may have used any of our builds. Put on one zero, their energies agreed within 0.13 meV per atom in nine of ten, but about one magnetic run in fifty ended in another state."}, "notes": ["The moments are spins alone, and a site's is that within a sphere whose radius is about 0.4 of its atom's shortest bond.", "A label such as Cr1 counts that element's sites, in the structure's order.", "In our tests on oxides, the gap in r²SCAN with a U missed measured ones by 0.5 eV on average, and was about as often too wide as too narrow."], "caution": "Some of these results are doubtful; see the notes after them.", "values": {"magnetic_order": "antiferromagnetic", "kind_of_order_is_decided_in_this_method": true, "net_moment_μB_per_formula_unit": 0.0, "site_moments_μB": {"Cr1": [2.77, -2.77], "Cr2": [2.71, -2.71, 2.34, -2.34], "Cr3": [2.41, -2.41, 2.36, -2.36]}, "list_of_orders": [{"order": "spins opposed in all of the Cr3–Cr3 pairs at 2.57 Å, none at 2.83 Å, none of the Cr2–Cr2 pairs at 2.93 Å, none of the Cr1–Cr2 pairs at 3.12 Å, none of the Cr2–Cr3 pairs at 3.67 Å, none of the Cr3–Cr3 pairs at 3.99 Å and all of the Cr1–Cr3 pairs at 4.00 Å", "energy_meV_per_magnetic_atom": -50}, {"order": "the ground state's order (spins opposed in all of the Cr3–Cr3 pairs at 2.57 Å, all at 2.83 Å, all of the Cr2–Cr2 pairs at 2.93 Å, half of the Cr1–Cr2 pairs at 3.12 Å, none of the Cr2–Cr3 pairs at 3.67 Å, all of the Cr3–Cr3 pairs at 3.99 Å and half of the Cr1–Cr3 pairs at 4.00 Å)", "energy_meV_per_magnetic_atom": -48}, {"order": "spins opposed in all of the Cr3–Cr3 pairs at 2.57 Å, half at 2.83 Å, none of the Cr2–Cr2 pairs at 2.93 Å, none of the Cr1–Cr2 pairs at 3.12 Å, 1/4 of the Cr2–Cr3 pairs at 3.67 Å, half of the Cr3–Cr3 pairs at 3.99 Å and 3/4 of the Cr1–Cr3 pairs at 4.00 Å", "energy_meV_per_magnetic_atom": -45}, {"order": "spins opposed in all of the Cr3–Cr3 pairs at 2.57 Å, all at 2.83 Å, none of the Cr2–Cr2 pairs at 2.93 Å, all of the Cr1–Cr2 pairs at 3.12 Å, none of the Cr2–Cr3 pairs at 3.67 Å, all of the Cr3–Cr3 pairs at 3.99 Å and all of the Cr1–Cr3 pairs at 4.00 Å", "energy_meV_per_magnetic_atom": -2.6}, {"order": "parallel spins", "energy_meV_per_magnetic_atom": 0}]}, "structure": {"cell": {"a": 11.528, "b": 10.146, "c": 9.447}, "sites": [["Ba", "4a", 0, 0, 0], ["Cr", "8f", 0, 0.1826, 0.3651], ["Cr", "16g", 0.1265, 0.0838, 0.6422], ["Cr", "16g", 0.2453, 0.1642, 0.1167], ["O", "4b", 0.5, 0, 0], ["O", "8d", 0.2553, 0, 0], ["O", "8e", 0.25, 0.3164, 0.25], ["O", "8f", 0, 0.1473, 0.7577], ["O", "16g", 0.1295, 0.2367, 0.5037], ["O", "16g", 0.1308, 0.091, 0.2577]], "relaxed_in": "r²SCAN+U (U = 1 eV on Cr)", "starting_structure": "a measured one from the Crystallography Open Database"}, "ground_state": {"method": "r²SCAN+U", "program": "dft", "energy_above_hull_meV_per_atom": 39}, "notes_on_the_results": {"notes": ["By their coarse meshes of k-points, the list's energies can be several meV off.", "The lowest calculated mixture of competing phases rests on the fitted energy of Cr, with which that metal's compounds are usually off by 0.1 eV for each of its atoms, and seldom by over 0.3. Alloys and other metal-rich compounds of Cr are left out in r²SCAN+U, and one of them might lower the mixture.", "Spins are opposed in all of the Cr3–Cr3 pairs at 2.52 Å and in all at 2.81 Å. The pairs that O bridges at over 140° are Cr–O–Cr at 4.00 Å (165 to 173°), 2/3 opposed; and Cr–O–Cr at 4.31 Å (180°) and 4.50 Å (180°), all parallel.", "This is the lowest state found from 84 collinear starts. The list's distances and energies, per Cr, are from rougher runs with fewer k-points, on the structure relaxed from parallel spins. With the two compared states relaxed and with the full k-points, this state lies 68 meV per Cr below parallel spins. The order that is lowest in the list ends 4.4 meV per Cr above this one. The list leaves out further states, from −44 up.", "In its magnetic order, a distortion strains the crystal by up to 0.4% and shifts atoms by up to 0.06 Å, which is averaged out in the structure that is given. Before that averaging, half of Cr2 has 6 O at 1.91 to 2.16 Å and half has 6 O at 1.95 to 2.16 Å.", "The electrons with a U may settle in several states, and this is the lowest that a search found in this cell."]}}